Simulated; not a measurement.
{"formula": "Y4In2O", "space_group": "I4/mmm", "property": "surface energy and work function", "of": {"face": "(1 0 1)", "termination": "half a plane of YO, with Y at 0.75 Å beneath it as cut"}, "method": {"name": "r²SCAN on a slab", "program": "dft"}, "notes": ["The cut leaves half of one plane on each side, and a face that ends in a whole plane can have very different values.", "The slab is bare and stoichiometric. A learned potential (PET-OMat) chose its cut and starting positions, from which r²SCAN relaxed it."], "caution": "Some of these results are doubtful; see the notes after them.", "structure": {"cell": {"a": 4.631, "c": 16.449}, "sites": [["Y", "4c", 0, 0.5, 0], ["Y", "4e", 0, 0, 0.1691], ["In", "4e", 0, 0, 0.3619], ["O", "2a", 0, 0, 0]], "relaxed_in": "r²SCAN", "starting_structure": "a calculated one from the Alexandria database", "slab": {"atoms": 42, "thickness_A": 13.4, "surface_cell": {"a": 4.63, "b": 17.09, "gamma": 90.0}}}, "values": {"surface_energy_J_per_m2": null, "work_function_eV": null}, "ground_state": {"method": "r²SCAN", "program": "dft", "energy_above_hull_meV_per_atom": 49, "magnetic_order": "none"}, "notes_on_the_results": {"notes": ["More than 3.5 Å below the face, neighbouring atoms move 0.5 Å against each other as the slab relaxes, so it may no longer be a piece of this crystal. So its figures are unreliable, and none is given as a value.", "The cut breaks 15.2 Y–In (3.24 to 3.31 Å), 15.2 Y–Y (3.27 to 3.62 Å) and 5.1 Y–O (2.32 to 2.78 Å) bonds per nm², for the two new faces together.", "The remaining notes are on the crystal's structure and ground state.", "Another structure of this formula, one from Alexandria in space group P2_1/m, lies 9 meV per atom below the crystal.", "The ground state's bands, in r²SCAN, touch or overlap only slightly, and that functional can close a real gap."], "on_the_method": {"known_error": "None applies, since it gives no value."}}, "run_times": {"this_property": ["The learned potential PET-OMat, first guess at the structure, which DFT may not use (7 atoms): 15 s on 4 vCPUs (AMD EPYC).", "The learned potential PET-OMat, screening and relaxations of candidate slabs, 3 runs (at most 112 atoms): from 41 s (1 face) to 4.7 min (14 faces) on 16 vCPUs (AMD EPYC), summing to 6.5 min.", "r²SCAN relaxation in a fixed cell, 6 runs (cell with vacuum): from 26 s (14 atoms, 64 k-points, 5 steps) to 3.8 min (56 atoms, 16 k-points, 6 steps) on 16 vCPUs (Intel Xeon), summing to 13 min.", "r²SCAN single point, 4 runs: from 46 s (14 atoms, 144 k-points, cell with vacuum) to 66 s (7 atoms, 1,260 k-points) on 4 vCPUs (Intel Xeon), summing to 3.9 min.", "r²SCAN single point, 8 runs: from 28 s (14 atoms, 720 k-points) to 3.3 min (42 atoms, 48 k-points, cell with vacuum) on 16 vCPUs (Intel Xeon), summing to 14 min.", "r²SCAN single point with band energies (14 atoms, 144 k-points, bands at 17 k-points, cell with vacuum): 32 s on 16 vCPUs (Intel Xeon).", "Together these used 9.3 vCPU-hours.", "These runs were for 6 cuts of its faces together."]}}